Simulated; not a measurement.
{"formula": "ZnCl6", "space_group": "P-1", "property": "band gap", "method": {"name": "HSE06, without phonons or spin–orbit coupling, but for the values that name the coupling", "program": "dft", "known_error": "In our tests on 31 oxides and halides of Zn, Cd, Ga, In, Ge, Sn or Sb, HSE06's gap was nearly always narrower than the measured one, by 0.55 eV on average."}, "notes": ["HSE06's band edges were sought on its k-mesh, at points where the ground state's bands lie at or near their edges, and where its own levels pointed to a narrower gap. So a place that symmetry doesn't fix is usually taken from those bands, and is only rough.", "Coordinates of k are in the reciprocal axes of the conventional cell."], "caution": "The crystal's structure or ground state is in some doubt; see the notes after the results.", "values": {"band_gap_eV": 3.48, "gap_type": "indirect", "valence_top_at": "near k = (0.16, 0.17, −0.25)", "conduction_bottom_at": "zone-boundary point k = (0, 0, 0.5)", "least_direct_gap_eV": 3.65, "least_direct_gap_at": "zone-boundary point k = (0, 0, 0.5)", "band_gap_with_spin_orbit_eV": 3.48}, "structure": {"cell": {"a": 3.521, "b": 6.489, "c": 7.265, "alpha": 94.3, "beta": 94.43, "gamma": 88.8}, "sites": [["Zn", "1a", 0, 0, 0], ["Cl", "2i", 0.2123, 0.742, 0.4478], ["Cl", "2i", 0.0097, 0.3352, 0.8137], ["Cl", "2i", 0.4823, 0.8415, 0.8172]], "relaxed_in": "r²SCAN+rVV10", "starting_structure": "a calculated one from the Open Quantum Materials Database"}, "ground_state": {"method": "r²SCAN+rVV10", "program": "dft", "energy_above_hull_meV_per_atom": 53, "band_gap_eV": 2.33, "magnetic_order": "none"}, "notes_on_the_results": {"notes": ["Spin–orbit coupling doesn't change the gap in r²SCAN on this structure, and so is taken not to change HSE06's.", "The remaining notes are on the crystal's structure and ground state.", "The crystal's relaxation moved far from the starting structure."]}, "run_times": {"this_property": ["HSE06 single point with band energies (7 atoms, 63 k-points, bands at 12 k-points): 16 s on 16 vCPUs (Intel Xeon).", "r²SCAN single point, 2 runs (7 atoms): 9 s (63 k-points) and 26 s (252 k-points) on 4 vCPUs (Intel Xeon).", "r²SCAN single point with band energies (7 atoms, 63 k-points, bands at 200 k-points): 10 s on 16 vCPUs (Intel Xeon).", "r²SCAN single point with band energies, 2 runs (7 atoms, 63 k-points): 13 s (bands at 30 k-points) and 16 s (bands at 104 k-points) on 4 vCPUs (Intel Xeon).", "r²SCAN+SOC single point with band energies (7 atoms, 63 k-points, with a search for the band edges over many further k-points): 11 s on 16 vCPUs (Intel Xeon).", "Together these used 14 vCPU-minutes.", "Of these, the runs added for a study of the band edges with spin–orbit coupling (methods run: r²SCAN, r²SCAN+SOC) used 9.9 vCPU-minutes.", "A calculation may also rest on runs that weren't added for it."]}}